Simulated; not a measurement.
{"formula": "La2RuZn16", "space_group": "R3m", "property": "plasma frequency and Fermi velocity", "method": {"name": "r²SCAN", "program": "The DFT code and BoltzTraP2 26.3.1", "known_error": "In our tests on 28 metals, its plasma frequencies missed the measured ones by 13% in the median and were mostly too high, most of all in the magnets Fe and FeSn, at 1.7 and 2.6 times the measured."}, "notes": ["BoltzTraP2 interpolated the bands from 552 irreducible k-points. The sums over the Fermi surface are at 300 K, without spin–orbit coupling. The plasma frequency is Drude's, unscreened. All electrons are taken to have one mean free path λ, which isn't calculated. Correlations that make electrons heavier are left out."], "values": {"plasma_frequency_eV": 2.71, "rms_fermi_velocity_1e5_m_per_s": 3.39, "resistivity_times_mean_free_path_1e-16_ohm_m2": 25.0, "lowest_plasma_frequency_eV": 2.68, "highest_plasma_frequency_eV": 2.76, "resistivity_times_mean_free_path_along_best_axis_1e-16_ohm_m2": 25.0, "resistivity_times_mean_free_path_along_worst_axis_1e-16_ohm_m2": 25.1}, "structure": {"cell": {"a": 9.024, "c": 13.125}, "sites": [["La", "3a", 0, 0, 0], ["La", "3a", 0, 0, 0.3294], ["Ru", "3a", 0, 0, 0.5575], ["Zn", "3a", 0, 0, 0.7567], ["Zn", "9b", 0.1636, 0.8364, 0.4904], ["Zn", "9b", 0.1673, 0.8327, 0.1463], ["Zn", "9b", 0.1694, 0.8306, 0.8389], ["Zn", "18c", 0.0522, 0.3856, 0.3229]], "relaxed_in": "r²SCAN", "starting_structure": "a calculated one from the Alexandria database"}, "ground_state": {"method": "r²SCAN", "program": "dft", "energy_above_hull_meV_per_atom": 15, "magnetic_order": "none"}, "notes_on_the_results": {"notes": ["The plasma frequency is 2.68 eV in the ab plane and 2.76 along c, with a root mean square of 2.71. On their own k-mesh, these sums have 0.40 states per eV and atom at the Fermi level.", "The resistivity times λ is 25.0 × 10⁻¹⁶ Ω m² in the ab plane and 25.1 along c, with a harmonic mean of 25.0."]}, "run_times": {"this_property": ["r²SCAN single point with band energies, 7 runs (19 atoms, 175 k-points): from 16 s (bands at 35 k-points) to 1.8 min (bands at 552 k-points) on 16 vCPUs (AMD EPYC), summing to 6.9 min.", "BoltzTraP2, band interpolation and Boltzmann transport, 4 runs (19 atoms, 7 bands): from 2 s (35 irreducible k-points) to 3 s (552 irreducible k-points) on 4 vCPUs (Intel Xeon), summing to 11 s.", "Together these used 1.8 vCPU-hours."]}}